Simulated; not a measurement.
{"formula": "Sc5Ni4Ga", "space_group": "P4/mmm", "property": "electric field gradients and quadrupole couplings", "method": {"name": "r²SCAN", "program": "our DFT code", "known_error": "In our tests on 74 crystals, 83 quadrupole couplings of various elements lay typically 10% from the measured ones, and within 25% four times in five, though small ones can be far off."}, "notes": ["The gradients are for atoms at rest. Vzz is the tensor's principal value of largest size. A coupling is the size of eQVzz/h, for the isotope's tabulated quadrupole moment Q (Stone, IAEA, INDC(NDS)-0833, 2021). A site's number counts its element's sites in the structure's order."], "caution": "Some of these results are doubtful; see the notes after them.", "values": {"sites": {"Sc1": {"Vzz_1e21_V_per_m2": -0.11, "asymmetry": 0.0, "isotope": "45Sc", "quadrupole_coupling_size_MHz": 0.611, "highest_NQR_line_MHz": 0.131}, "Sc2": {"Vzz_1e21_V_per_m2": -0.3, "asymmetry": 0.0, "isotope": "45Sc", "quadrupole_coupling_size_MHz": 1.6, "highest_NQR_line_MHz": 0.344}, "Sc3": {"Vzz_1e21_V_per_m2": 0.21, "asymmetry": 0.0, "isotope": "45Sc", "quadrupole_coupling_size_MHz": 1.13, "highest_NQR_line_MHz": 0.241}, "Ni1": {"Vzz_1e21_V_per_m2": 0.08, "asymmetry": 0.0, "isotope": "61Ni", "quadrupole_coupling_size_MHz": 0.309, "highest_NQR_line_MHz": 0.154}, "Ni2": {"Vzz_1e21_V_per_m2": 0.22, "asymmetry": 0.0, "isotope": "61Ni", "quadrupole_coupling_size_MHz": 0.853, "highest_NQR_line_MHz": 0.426}, "Ga": {"Vzz_1e21_V_per_m2": -3.68, "asymmetry": 0.0, "Vzz_axis": "along c", "isotope": "69Ga", "quadrupole_coupling_size_MHz": 15.2, "highest_NQR_line_MHz": 7.62}}}, "structure": {"cell": {"a": 3.167, "c": 16.152}, "sites": [["Sc", "1a", 0, 0, 0], ["Sc", "2g", 0, 0, 0.1945], ["Sc", "2g", 0, 0, 0.3875], ["Ni", "2h", 0.5, 0.5, 0.0972], ["Ni", "2h", 0.5, 0.5, 0.2935], ["Ga", "1d", 0.5, 0.5, 0.5]], "relaxed_in": "r²SCAN", "starting_structure": "a calculated one from the Alexandria database"}, "ground_state": {"method": "r²SCAN", "program": "our DFT code", "energy_above_hull_meV_per_atom": 15, "magnetic_order": "none"}, "notes_on_the_results": {"notes": ["By Löwdin's projections, Ga's p orbital along the axis of Vzz holds 1.02 electrons, and the two across it 0.82 each on average. These counts move charge from anions to cations, so they compare only between sites with like neighbours, and to about 0.03 electron. In our tests such counts followed large changes of a gradient, but not always those of about 10%.", "The gradient at Ni1 and Ni2 is less sure than the known error says. In our repeats of gradients over 0.3 × 10²¹ V/m² that passed our other checks, our DFT code's and VASP's sizes differed by over a quarter at 17 of 48 sites of Ni and 12 of 44 of Ir, against 4% of all others.", "At Sc1, Sc2, Sc3, Ni1 and Ni2, a coarser mesh of k-points may change the gradient by up to a quarter, or by 0.04 × 10²¹ V/m² where it is small."]}, "run_times": {"this_property": ["Our DFT code, r²SCAN single point with electric field gradients (10 atoms, 2,592 k-points): 21 s on 16 vCPUs (AMD EPYC).", "Our DFT code, r²SCAN single point with electric field gradients (10 atoms, 1,176 k-points): 41 s on 4 vCPUs (AMD EPYC).", "Our DFT code, r²SCAN single point (10 atoms, 512 k-points): 28 s on 4 vCPUs (AMD EPYC).", "Together these used 10 vCPU-minutes."]}}